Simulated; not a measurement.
{"property": "core-level binding energies and their shifts (XPS)", "surface": "amorphous Al₂O₃ with 7.2 OH per nm²", "species": "SiCl4 (silicon tetrachloride), adsorbed whole. Its Si is bonded to 1 O of the surface. It accepts 1 hydrogen bond. Within the slab 1 O–H bond opened and 1 O–H bond formed.", "structure_from": "r²SCAN+rVV10 in our DFT code relaxed it, after a search with a learned potential. It's the lowest structure found in which the adsorbate stays whole, and its reactions, which may lead lower, weren't searched for. In that functional it lies at -0.85 eV from the clean slab and the free adsorbate.", "series": ["Core levels after adsorption of the chlorosilanes on amorphous Al₂O₃ with 7.2 OH per nm², changing the number of Cl", "Core levels after adsorption of the methylchlorosilanes on amorphous Al₂O₃ with 7.2 OH per nm², changing the number of Cl", "Core levels after adsorption of the compounds SiX4 on amorphous Al₂O₃ with 7.2 OH per nm², changing the ligands", "Core levels after adsorption of the compounds MCl4 on amorphous Al₂O₃ with 7.2 OH per nm², changing the central atom M", "Core levels after adsorption of SiCl4 on hydroxylated amorphous oxides, changing the oxide", "Core levels after adsorption of SiCl4 on hydroxylated Al₂O₃, changing its form and face", "Core levels after adsorption of SiCl4 on amorphous Al₂O₃, changing how the surface is ended"], "slab": "The slab was cut from a glass that the learned potential PET-MAD-S 1.6 quenched from the melt, and that r²SCAN+rVV10 relaxed to zero stress. Its lower part is held, and carries three split water molecules. That potential placed the water, and annealed the slab, and r²SCAN+rVV10 then chose among several forms. Here its cell has 36 Al, 61 O, 14 H, Si and 4 Cl in all, on 1.11 nm², which makes 0.90 of the added species per nm². This is one patch of 1.1 nm² of one glass, whose sites differ from each other and from other patches'. The clean face is metastable, as a rearranged form of a slab of 111 atoms lies about 1.0 eV lower in r²SCAN+rVV10.", "definition": "A binding energy is the energy that takes one electron out of that atom's core shell, with the other electrons relaxed and the nuclei held, as in the main line of an X-ray photoelectron spectrum (XPS). It counts from the clean face's vacuum level, with the substrate's own lines held where they are on the clean face, as spectra are aligned in practice. A measured spectrum counts from the sample's Fermi level, and so lies several eV lower, so it's the distances between the lines here, the substrate's included, that compare with one. A shift is this line less the other, so that a positive one is a higher binding energy. Its initial-state part is the change in the depth of the shell's Kohn–Sham level without a hole, and its final-state part is the rest, which is negative where the hole is better screened. Satellites, multiplets and vibrations are left out.", "method": "Plane-wave PAW DFT in VASP 6.6.1, in r²SCAN, HSE06 and PBEsol, all on that one structure, with a cutoff of 450 eV, real-space projectors, Gaussian smearing of 0.05 eV, the Γ point, and the Coulomb kernel cut off across the vacuum. The PAW files are Al_GW, O, H, Si_GW and Cl_GW. Each energy is the difference of two self-consistent total energies, with and without the hole (ΔSCF). The hole is spherical and has no spin, and the rest of the core is frozen. The runs have no spin. The electron leaves the slab. Our own classical correction turns the thin slab, with a hole in every cell, into a thick solid with one hole. It treats the hole as a charge in a layered dielectric (after Komsa and Pasquarello, Phys. Rev. Lett. 110, 095505, 2013), whose permittivity is the slab's own answer to a field in r²SCAN. With a hole the bands' fillings are held, with few or no empty bands, so VASP's warnings of too few bands and of their order are expected. The energy is minimised until a step gains under 3 meV, or for at most 16 steps (twice, if those still gain over 30), in PBEsol from the ground state's orbitals, and then in each other functional from the last one's. That aims at the state which grows out of the ground state, though where the hole pulls an empty level down, electrons can drift into it. Charges are Bader's, from critic2, and count the hole's own. They're only a rough guide to a shift, since a hole makes its atom's basin swell, and the border between two atoms of one element moves easily. So a species' gain of Bader electrons overstates what the hole draws from the slab, most of all where its atom is bonded to the surface. A bond here is a distance within about 0.4 Å of the sum of two covalent radii.", "scale": "The calculation gives only differences, so each functional is made to match one measured line of each element, which no shift depends on: Si 2p3/2 at 107.1 eV in SiH4 gas (our estimate from the 107.3 eV that Ozaki et al., 2016 give for Si 2p, which we take for the doublet's centre); Cl 2p3/2 at 207.39 eV in HCl gas (as given by Beach, 1985); O 1s at 539.9 eV in H2O gas (as given by Ozaki et al., 2016); Al 2p3/2 at 72.7 eV from the Fermi level in aluminium (as given by Preobrajenski et al., 2021), with HSE06 made to match r²SCAN on AlCl3 gas instead. ", "known_errors": "Our lab check was on OH, water and small molecules on oxides, half of them on TiO₂. r²SCAN missed 14 measured shifts between two lines of one element in one sample by 0.30 eV on average, or 11% of their mean size (HSE06 by 0.31 eV and PBEsol by 0.29 eV), and by 1.1 at most, and had the right sign in 14 of the 14 of 0.2 eV or more. It missed 4 distances between lines of unlike elements by 0.34 eV on average, or 0.16% (HSE06 by 0.26 eV and PBEsol by 0.53 eV), and by 0.5 at most. That met our own marks. It had no case like this one, with such a species on this sort of substrate, so these values' errors may be larger. The scale of Al is set in a metallic crystal, and carries over to other materials less well. On such scales r²SCAN's binding energies of gases were off from measurements by -0.1 to +0.1 eV for Sn, -1.2 to -0.3 eV for Ti, -1.1 to -0.3 eV for Cr, +0.3 to +0.4 eV for Fe and +0.2 to +0.9 eV for Co (at most 0.3%), and no other element was tested. A distance between such a line and another element's has that error too, and shifts between like compounds should be surer. On the molecules by which we chose the PAW files, r²SCAN's shifts differed on average from those of all-electron PySCF, whose whole core relaxes, by 0.18 eV for Si (7%; 6 molecules; 0.11 eV in the final-state part alone), 0.09 eV for Cl (3%; 7 molecules; 0.03 eV in the final-state part alone), 0.03 eV for O (2%; 8 molecules; 0.05 eV in the final-state part alone) and 0.15 eV for Al (6%; 6 molecules; 0.09 eV in the final-state part alone). In tests on a few insulators and semiconductors, a line moved by 0.03 eV on average and 0.16 at most with the holes twice as far apart, at the same coverage (21 holes, in PBEsol); by 0.03 eV on average and 0.10 at most with a thicker slab (9 holes, in PBEsol); by 0.01 eV on average and 0.08 at most with a finer k-mesh (15 holes, in PBEsol); by 0.03 eV on average and 0.13 at most with a cutoff of 600 eV and exact projectors (9 holes, in r²SCAN). Between our thin slabs of one compound, the distance of the substrate's own lines from each other varies by up to about 0.4 eV (0.7 in SrTiO₃). No shift of a surface species from a free molecule was checked against measurements, and such a one also has the error of the face's vacuum level. The lines are for this coverage, and include the field of the species in the other cells. In three PBEsol tests outside metals, a quarter of the coverage moved a line by 0.14 to 0.37 eV, or 14 to 27% of the species' change to the vacuum level. A line also depends on its structure: bonds 0.02 Å shorter moved one molecule's Hf 4f by 0.22 eV.", "substrate": {"about": "Its own lines are of a hole on one atom near the clean slab's middle, which is only 5 Å under its outermost atoms, moved by their initial-state shifts to the mean of that element's atoms there.", "binding_energy_eV": {"Al 2p3/2": {"r²SCAN": 79.2, "HSE06": 79.16, "PBEsol": 78.93}, "O 1s": {"r²SCAN": 536.03, "HSE06": 535.99, "PBEsol": 536.04}}, "standard_deviation_of_those_atoms'_levels_in_r²SCAN_eV": {"Al": 0.38, "O": 0.44}, "electronic_permittivity_in_the_slab's_middle_in_r²SCAN": 2.8, "change_of_the_vacuum_level_from_the_clean_face's_in_r²SCAN_eV": 0.93}, "lines": [{"line": "Si 2p3/2", "atom": "Si1", "which_is": "Si in SiCl4, bonded to 4 Cl, and to O of the surface", "atoms_like_it_with_itself": 1, "bond_lengths_ang": {"Cl": [2.06, 2.08, 2.18, 2.25], "surface O": [1.73]}, "height_over_the_clean_face's_outermost_heavy_atom_ang": 1.0, "binding_energy_eV": {"r²SCAN": 108.66, "HSE06": 108.75, "PBEsol": 108.37}, "shifts": [{"from": "free SiCl4's Si bonded to 4 Cl", "eV": {"r²SCAN": -1.54, "HSE06": -1.52, "PBEsol": -1.62}, "initial-state_part_in_r²SCAN_eV": -0.58, "final-state_part_in_r²SCAN_eV": -0.96}], "in_r²SCAN": {"bader_charge_without_and_with_the_hole_e": [2.94, 2.34], "species'_gain_of_bader_electrons_with_the_hole": 0.22, "correction_for_the_hole's_images_already_included_eV": 3.15}}, {"line": "Cl 2p3/2", "atom": "Cl2", "which_is": "Cl in SiCl4, bonded to Si", "atoms_like_it_with_itself": 2, "bond_lengths_ang": {"Si": [2.18]}, "height_over_the_clean_face's_outermost_heavy_atom_ang": 2.6, "binding_energy_eV": {"r²SCAN": 203.97, "HSE06": 203.97, "PBEsol": 203.97}, "shifts": [{"from": "free SiCl4's Cl bonded to Si", "eV": {"r²SCAN": -2.75, "HSE06": -2.75, "PBEsol": -2.73}, "initial-state_part_in_r²SCAN_eV": -1.91, "final-state_part_in_r²SCAN_eV": -0.84}], "in_r²SCAN": {"bader_charge_without_and_with_the_hole_e": [-0.75, 0.03], "species'_gain_of_bader_electrons_with_the_hole": 0.1, "range_of_the_like_atoms'_initial-state_shifts_from_this_one_eV": [0.0, 0.19], "correction_for_the_hole's_images_already_included_eV": 3.31}}, {"line": "Cl 2p3/2", "atom": "Cl3", "which_is": "Cl in SiCl4, bonded to Si", "atoms_like_it_with_itself": 2, "bond_lengths_ang": {"Si": [2.06]}, "height_over_the_clean_face's_outermost_heavy_atom_ang": 1.4, "binding_energy_eV": {"r²SCAN": 204.61, "HSE06": 204.61, "PBEsol": 204.55}, "shifts": [{"from": "free SiCl4's Cl bonded to Si", "eV": {"r²SCAN": -2.1, "HSE06": -2.11, "PBEsol": -2.14}, "initial-state_part_in_r²SCAN_eV": -1.22, "final-state_part_in_r²SCAN_eV": -0.88}], "in_r²SCAN": {"bader_charge_without_and_with_the_hole_e": [-0.73, 0.02], "species'_gain_of_bader_electrons_with_the_hole": 0.09, "range_of_the_like_atoms'_initial-state_shifts_from_this_one_eV": [0.0, 0.17], "correction_for_the_hole's_images_already_included_eV": 3.19}}, {"line": "O 1s", "atom": "O4", "which_is": "surface O bonded to H and Al, and to Si of the species", "atoms_like_it_with_itself": 1, "bond_lengths_ang": {"H": [0.98], "Al": [1.89], "species Si": [1.73]}, "height_over_the_clean_face's_outermost_heavy_atom_ang": -0.1, "binding_energy_eV": {"r²SCAN": 538.83, "HSE06": 538.8, "PBEsol": 538.7}, "shifts": [{"from": "the substrate's own line", "eV": {"r²SCAN": 2.8, "HSE06": 2.81, "PBEsol": 2.66}, "initial-state_part_in_r²SCAN_eV": 2.24, "final-state_part_in_r²SCAN_eV": 0.56}], "in_r²SCAN": {"bader_charge_without_and_with_the_hole_e": [-1.51, -0.93], "correction_for_the_hole's_images_already_included_eV": 3.06}}, {"line": "O 1s", "atom": "O5", "which_is": "surface O bonded to H and 2 Al", "atoms_like_it_with_itself": 1, "bond_lengths_ang": {"H": [1.0], "Al": [1.79, 1.8]}, "hydrogen_bonds": ["donated to O, 1.75 Å from the H"], "height_over_the_clean_face's_outermost_heavy_atom_ang": -2.5, "binding_energy_eV": {"r²SCAN": 538.12, "HSE06": 538.1, "PBEsol": 538.0}, "shifts": [{"from": "the substrate's own line", "eV": {"r²SCAN": 2.09, "HSE06": 2.11, "PBEsol": 1.96}, "initial-state_part_in_r²SCAN_eV": 1.5, "final-state_part_in_r²SCAN_eV": 0.59}], "in_r²SCAN": {"bader_charge_without_and_with_the_hole_e": [-1.57, -0.93], "correction_for_the_hole's_images_already_included_eV": 2.75}}, {"line": "O 1s", "atom": "O6", "which_is": "surface O bonded to 3 Al", "atoms_like_it_with_itself": 1, "bond_lengths_ang": {"Al": [1.77, 1.8, 1.89]}, "hydrogen_bonds": ["accepted from O, 1.75 Å from the H"], "height_over_the_clean_face's_outermost_heavy_atom_ang": -2.9, "binding_energy_eV": {"r²SCAN": 535.93, "HSE06": 535.89, "PBEsol": 535.98}, "shifts": [{"from": "the substrate's own line", "eV": {"r²SCAN": -0.1, "HSE06": -0.1, "PBEsol": -0.06}, "initial-state_part_in_r²SCAN_eV": -0.18, "final-state_part_in_r²SCAN_eV": 0.08}], "in_r²SCAN": {"bader_charge_without_and_with_the_hole_e": [-1.64, -0.94], "correction_for_the_hole's_images_already_included_eV": 2.74}}], "agreement_of_the_functionals": {"shifts_whose_sign_they_agree_on": 5, "shifts_whose_sign_they_disagree_on": 0, "other_shifts_within_0.1_eV_of_zero_in_one_or_more": 1, "their_mean_span": "0.09 eV, or 5% of the shifts' mean size"}, "clean_face's_top_atoms'_binding_energies_in_r²SCAN_eV": ["O bonded to H and 2 Al, 1.3 Å deep: 537.32", "O bonded to H and 2 Al, 2.4 Å deep: 537.54", "O bonded to H and Al, 0.0 Å deep: 536.31", "O bonded to H and Al, 0.5 Å deep: 537.19", "O bonded to H and 3 Al, 2.9 Å deep: 537.35", "O bonded to 3 Al, 2.8 Å deep: 535.97", "O bonded to 3 Al, 2.8 Å deep: 536.76", "O bonded to 2 Al, 2.5 Å deep: 535.84"], "structure": {"about": "In Å, with z along the outward normal. The atoms with lines are numbered, and the rest of the species and the slab's nearest atoms follow.", "cell_ang": [[10.363, 0.0, 0.0], [-0.074, 10.699, 0.0], [0.0, 0.0, 24.0]], "atoms": ["Si1 0.00 0.00 0.00", "Cl2 -0.99 1.10 1.60", "Cl3 1.84 0.86 0.38", "O4 -1.14 0.75 -1.07", "O5 1.75 1.76 -3.44", "O6 -0.71 0.92 -3.91", "Cl -0.47 -1.85 0.81", "Cl 0.84 -0.99 -1.83", "H -1.58 1.43 -0.53", "H 0.85 1.37 -3.27", "Al -1.50 2.42 -4.44", "Al 1.40 3.43 -3.97", "Al -0.46 -0.75 -4.54", "Al 2.64 0.57 -4.45", "Al -2.09 0.52 -2.68", "O -1.88 -1.14 -3.39", "O -2.59 2.21 -2.89", "H -2.18 -3.03 -0.67", "H 2.97 -2.45 -2.44", "O -0.29 3.57 -3.69", "O 3.62 1.63 -5.44", "O -1.48 -0.66 -6.06", "O 1.43 -0.50 -5.01", "O -3.58 -0.38 -1.94", "O -1.15 2.59 -6.30", "O 2.64 4.58 -3.40", "O 1.61 3.68 -5.70", "O 4.20 -0.06 -3.77", "O -3.62 1.11 -5.05", "O 3.04 -2.62 -3.40", "H -4.28 -0.08 -1.35", "H 0.03 -4.16 -2.22"]}, "run_times": ["the ground state of a slab in VASP, in PBEsol and then r²SCAN and then HSE06, with its answer to a field (116 atoms): 682 s on 16 vCPUs (Intel Xeon).", "a core hole of a slab in VASP, in PBEsol and then r²SCAN and then HSE06, 6 runs (116 atoms): 306 to 560 s each on 16 vCPUs (AMD EPYC, Intel Xeon)."]}